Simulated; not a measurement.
{"formula": "Cs2Cu2NiF6", "space_group": "C2/m", "property": "effective masses", "method": {"name": "r²SCAN+U without spin–orbit coupling or phonons, as the bare bands' conductivity masses, averaged over each edge's carriers at 300 K", "program": "The DFT code and BoltzTraP2 26.3.1"}, "notes": ["A carrier's mass is the harmonic mean over directions.", "The distance to the next band is the least at one k-point, among the states within 0.1 eV of the edge.", "The moments are held in their order, which a real crystal may have lost at 300 K. Another order, even of nearly the same energy, can halve or double a heavy mass.", "Values are capped at 50 mₑ. A heavier mass is only rough, and the interpolation's noise can make it far too light.", "These masses can depend strongly on the U, and with the same U two codes differed by a quarter in one of our tests. Real carriers in such a crystal may hop as small polarons, which are left out.", "The remaining notes are on the crystal's structure and ground state.", "In our tests on five chlorides and bromides, the gap in r²SCAN with a U was up to 1.5 eV too narrow. We have tested no fluoride, whose gap may be several eV too narrow.", "r²SCAN+U can choose the wrong magnetic order, or give one to a crystal that really has none."], "caution": "Some of these results are doubtful; see the notes after them.", "structure": {"cell": {"a": 10.461, "b": 6.325, "c": 6.29, "beta": 118.66}, "sites": [["Cs", "4i", 0.2298, 0, 0.6865], ["Cu", "4i", 0.4402, 0, 0.2722], ["Ni", "2a", 0, 0, 0], ["F", "4i", 0.2198, 0, 0.1868], ["F", "8j", 0.0039, 0.2203, 0.7677]], "relaxed_in": "r²SCAN+U (U = 2.4 eV on Ni)", "starting_structure": "a calculated one from the Alexandria database"}, "values": {"electron_mass_mₑ": 0.69, "electron_masses_by_direction_mₑ": {"along b": 0.56, "along [10−1]": 0.7, "at 23° from the normal to the ab plane": 0.87}, "electron_density_of_states_mass_mₑ": 0.68, "effective_density_of_conduction_states_at_300_K_per_cm3": 1.4e+19, "distance_to_the_next_conduction_band_of_its_spin_eV": 0.73, "hole_mass_mₑ": 34, "hole_masses_by_direction_mₑ": {"along a": 20, "along b": 45, "normal to the ab plane": "over 50"}, "hole_density_of_states_mass_mₑ": 22, "effective_density_of_valence_states_at_300_K_per_cm3": 2.5e+21, "distance_to_the_next_valence_band_of_its_spin_eV": 0.0}, "ground_state": {"method": "r²SCAN+U", "program": "dft", "energy_above_hull_meV_per_atom": 150, "magnetic_order": "antiferromagnetic"}, "notes_on_the_results": {"notes": ["Holes: 20.3 mₑ along a, 44.7 along b and 62 normal to the ab plane, with a harmonic mean of 34.2. Their density-of-states mass, with all bands and valleys, is 21.6 mₑ. At the edge's own wavevector, the next band of its spin lies 0.10 eV lower. Among the states within 0.1 eV of the edge, that vertical distance falls to zero.", "HSE06 puts a band edge in another valley, so the masses may differ from these.", "The gap of these bands, 1.65 eV, is well under HSE06's, 3.27, but HSE06 can overstate the gaps of such compounds, so either may be the nearer.", "The magnetic cell is twice as large as the crystal's primitive cell. That folds the bands, so the next band can be the same one, brought from another wavevector."], "on_the_method": {"known_error": "We have no test on magnets or on bands as narrow as its holes', whose masses depend strongly on the functional and the U, and whose real carriers often hop as small polarons."}}, "run_times": {"this_property": ["r²SCAN+U single point with band energies, 6 runs (22 atoms, 108 k-points, spin-polarised): from 26 s (bands at 1 k-point) to 78 s (bands at 320 k-points) on 16 vCPUs, summing to 5.4 min.", "BoltzTraP2, band interpolation and Boltzmann transport (22 atoms, 24 bands, 296 irreducible k-points): 8 s on 4 vCPUs (AMD EPYC).", "Together these used 87 vCPU-minutes."]}}